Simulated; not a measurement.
{"formula": "ZrO2", "space_group": "P2_1/c", "property": "a dopant's or impurity's charge states, levels and formation energy", "of": {"defect": "Pb on Zr's site"}, "series": ["Guests on Zr's site in ZrO2 (P2_1/c)", "Pb on Zr's site in different crystals"], "results": {"r²SCAN": {"method": {"name": "r²SCAN supercell at one k-point, searched from several starting structures in PBEsol, corrected for its size, and set against HSE06's band edges, with the energies of the states that are stable or nearly so from a larger supercell of 144 atoms", "program": "VASP 6.6.1 for the supercells and the alignment of the band edges, and our DFT code for the host's permittivities, gap in HSE06 and competing phases, with our own scripts for the search, the relaxations and the size correction", "known_error": "As it's run here, against 16 measured levels of s and p elements on a site (12 in Si or Ge), this method was 0.09 eV off on average, or 7% of the gap (34% at worst), where guessing mid-gap is 31% off. That passed our mark. It gave no value for 2 more. The tests of the method as it's run here weren't blind: the calculation, and our rules for which values count, were refined after results on those cases had been seen, though nothing was fitted to them. Formation energies were checked only for 8 interstitial 3d metals in Si, and were 0.43 eV (16%) from measured ones on average, and mostly too low.", "formation_energies": "They are VASP's, all lowered by 0.09 eV, which is our DFT code's difference from it on single points at a charge of 0, each with its own elements. That is because VASP's PAW files here are lighter."}, "values": {"host_band_gap_in_HSE06_eV": 5.21, "stable_charges": [0, -2], "further_charges_may_be_stable": true, "transition_levels": [{"charges": "0/-2", "above_valence_band_eV": 3.03, "below_conduction_band_eV": 2.17}], "formation_energy_with_fermi_level_at_valence_band_top_eV": {"0": 1.14, "-1": 4.29, "-2": 7.2}, "formation_energy_with_fermi_level_in_mid_gap_eV": 1.14, "growth_for_these_energies": {"favours_the_defect": "most", "chemical_potentials_from_elements_at_0_K_eV": {"Pb": -1.39, "Zr": -9.04}, "in_equilibrium_with": ["O₂ gas at 1000 K and 1 bar", "solid PbO from the Materials Project"]}, "capture_of_a_carrier": {"charge_before": -2, "captures": "hole", "zero_phonon_line_eV": 2.91, "relaxation_energy_eV": 0.78, "mean_phonon_energy_meV": 65, "huang_rhys_factor": 12.1, "classical_barrier_to_nonradiative_capture_eV": 1.45, "emission_peak_if_radiative_eV": 2.13, "emission_width_at_300_K_eV": 0.58}}, "bader_charges": {"method": "Bader's partition of r²SCAN's density in our DFT code, on VASP's structures and spins, in units of e. They are usually much smaller than formal charges.", "by_the_cell's_charge": {"+2": {"guest": 2.22, "atom_that_it_replaces": 2.69, "nearest_neighbours": [{"element": "O", "count": 7, "mean_charge": -1.11, "in_the_perfect_crystal": -1.35}]}, "0": {"guest": 2.23, "atom_that_it_replaces": 2.69, "nearest_neighbours": [{"element": "O", "count": 7, "mean_charge": -1.29, "in_the_perfect_crystal": -1.35}]}, "−2": {"guest": 1.43, "atom_that_it_replaces": 2.69, "nearest_neighbours": [{"element": "O", "count": 7, "mean_charge": -1.32, "in_the_perfect_crystal": -1.35}]}}}, "second_code": {"method": "Our DFT code repeated the stable states in r²SCAN as single points on VASP's structures and spins, with its own PAW files and its own energies of the elements. It then searched each for a lower electronic state, with the spin free and the atoms held. The structures, the band edges, any change in a larger supercell and any hydrogen-like estimate are taken from the first calculation, so those aren't checked.", "levels_above_valence_band": {"(0/−2)": {"VASP_eV": 3.03, "dft_eV": 3.06, "difference_as_percent_of_the_gap": 0.4}}, "formation_energy_from_the_elements_in_mid_gap": {"VASP_eV": 8.88, "dft_eV": 8.79, "difference_as_percent": -1.1}, "search_by_charge": {"+2": "It found no state more than 0.05 eV lower.", "0": "It found no state more than 0.05 eV lower.", "−2": "It found no state more than 0.05 eV lower."}}, "g0w0": {"method": "Our DFT code ran G₀W₀ from r²SCAN, without spin–orbit coupling, on the host's own cell, with a k-mesh of 3×3×3, and on the defect's closed shells, with the supercell's 72 sites and one k-point. A closed shell's quasiparticle gives the level with the atoms held, and our own code corrects that for the cell's size, taking its charge as a point. VASP's energy of the relaxation that follows is added where an electron leaves, and subtracted where one arrives. A level that takes several electrons at once is the mean of its steps. These levels weren't converged in the cell's size or checked against measurements, and a d or f level can depend strongly on the functional from which G₀W₀ starts.", "host's_gap_eV": 5.5, "levels": {"(0/−2)": {"r²SCAN's_level_as_percent_of_HSE06's_gap": 58, "G₀W₀'s_level_above_its_valence_band_eV": 2.98, "as_percent_of_its_gap": 54, "steps": [{"from_charge": 0, "to_charge": -1, "G₀W₀'s_level_with_the_atoms_held_eV": 4.21, "r²SCAN's_relaxation_energy_eV": 1.02, "change_in_a_larger_supercell_eV": -0.03}, {"from_charge": -2, "to_charge": -1, "G₀W₀'s_level_with_the_atoms_held_eV": 2.06, "r²SCAN's_relaxation_energy_eV": 0.78, "change_in_a_larger_supercell_eV": -0.05}]}}}}, "HSE06": {"method": {"name": "HSE06 supercell at one k-point, with the atoms relaxed from where r²SCAN left them after a search in PBEsol, and corrected for its size, with r²SCAN's changes of energy in a larger supercell of 144 atoms", "program": "Our DFT code, after the semilocal runs in VASP 6.6.1, with our own scripts for the search, the relaxations and the size correction", "known_error": "As it's run here, against 18 measured levels of s and p elements on a site (13 in Si or Ge), this method was 0.08 eV off on average, or 9% of the gap (36% at worst), and mostly too high, where guessing mid-gap is 32% off. That passed our mark. The tests of the method as it's run here weren't blind: the calculation, and our rules for which values count, were refined after results on those cases had been seen, though nothing was fitted to them."}, "values": {"host_band_gap_eV": 5.29, "stable_charges": [0, -2], "further_charges_may_be_stable": true, "transition_levels": [{"charges": "0/-2", "above_valence_band_eV": 3.04, "below_conduction_band_eV": 2.25}]}}, "DD-RSH-CAM": {"method": {"name": "DD-RSH-CAM supercell at one k-point, with the atoms relaxed from where r²SCAN left them after a search in PBEsol, and corrected for its size, with r²SCAN's changes of energy in a larger supercell of 144 atoms", "program": "Our DFT code, after the semilocal runs in VASP 6.6.1, with our own scripts for the search, the relaxations and the size correction", "known_error": "As it's run here, against 16 measured levels of s and p elements on a site (13 in Si or Ge), this method was 0.10 eV off on average, or 10% of the gap (42% at worst), and mostly too high, where guessing mid-gap is 31% off. That passed our mark. It gave no value for 2 more. The tests of the method as it's run here weren't blind: the calculation, and our rules for which values count, were refined after results on those cases had been seen, though nothing was fitted to them."}, "values": {"host_band_gap_eV": 6.33, "stable_charges": [0, -2], "further_charges_may_be_stable": true, "transition_levels": [{"charges": "0/-2", "above_valence_band_eV": 3.73, "below_conduction_band_eV": 2.6}]}}}, "agreement": "The functionals r²SCAN, HSE06 and DD-RSH-CAM agree that this defect can turn negative (an acceptor level), and that it is stable at a charge of 0 and −2. A level counts here however deep it is, and needn't dope the crystal. Further charges may be stable in each. The one level that can be compared is (0/−2): r²SCAN, HSE06 and DD-RSH-CAM put it 58%, 57% and 59% of the way up their gaps, and differ by 2% of the gap. These results aren't independent: the hybrids start from r²SCAN's structures and spins, or from each other's, and try no other charge, and r²SCAN takes HSE06's band edges.", "formation_energy_from_the_elements_in_mid_gap": {"about": "The guest comes from its element at 0 K, and any atom that it replaces returns to its own, so no compound limits their chemical potentials. The Fermi level is in the middle of HSE06's gap, and each method has its own lowest charge there. The elements have r²SCAN's structures and magnetic orders in each method, but for weak moments and moves worth under 0.05 eV, and any change that r²SCAN found in a larger supercell is added in each. Unless it's noted otherwise, the r²SCAN and rev-vdW-DF2 values are VASP's, shifted by our DFT code's difference from it on single points in r²SCAN. The HSE06 value comes from the same code and supercells as its levels, with no dispersion forces. The rev-vdW-DF2 value comes from single points in VASP on r²SCAN's structures and spins, at each charge within 0.5 eV of the lowest in r²SCAN. HSE06's and rev-vdW-DF2's formation energies haven't been checked against measurements. HSE06's value rests on elemental Zr, and a hybrid is poorly suited to a metal with partly filled d bands.", "r²SCAN": {"program": "VASP, shifted towards our DFT code", "charge": 0, "energy_eV": 8.79}, "HSE06": {"program": "our DFT code", "charge": 0, "energy_eV": 9.02, "by_charge_with_fermi_level_at_valence_band_top_eV": {"0": 9.02, "−2": 15.1}}, "rev-vdW-DF2": {"program": "VASP, shifted towards our DFT code", "charge": 0, "energy_eV": 8.5}, "agreement": {"on_the_sign": "they agree", "spread_eV": 0.52, "spread_as_percent_of_the_mean_size": 6}}, "explaining_quantities": {"about": "These are for the first supercell, and the charges that came out stable, except those whose energy is only an estimate. Each functional relaxes from the last one's structure, and stops once it's predicted to gain under 8 meV more (16 in r²SCAN, after its first step), so distances may be a few hundredths of an Å off its own minimum, or still the last one's. One k-point can split bonds that should be equal, by as much as 6% for a soft centre in a narrow gap, and so a splitting of that size doesn't show a real distortion. A guest's move off its site may be false too. Orbitals are Kohn–Sham ones at the supercell's one k-point, which misses the band edges, and count from that functional's own valence-band top with no correction for the cell's charge, so they aren't transition levels. The nearest atoms needn't all be bonded.", "host_band_edges_on_r²SCAN's_structure_with_the_mean_potentials_aligned": {"r²SCAN": {"valence_band_top_eV": 0.0, "conduction_band_bottom_eV": 4.15}, "HSE06": {"valence_band_top_eV": -0.7, "conduction_band_bottom_eV": 4.51}}, "host_static_permittivity_in_r²SCAN_principal_values": [16.5, 21.0, 22.8], "r²SCAN": {"moments_and_shares": "within VASP's atomic spheres", "nearest_atoms_of_the_replaced_atom_Å": {"O": [2.06, 2.07, 2.15, 2.16, 2.17, 2.26, 2.26]}, "by_charge": {"+2": {"is_settled": false, "nearest_atoms_Å": {"O": [2.09, 2.1, 2.19, 2.2, 2.21, 2.23, 2.47]}, "guest_off_its_site_Å": 0.2, "largest_move_of_a_host_atom_Å": 1.06, "the_cell's_moment_μB": 0, "highest_filled_orbital": {"eV": -0.02, "percent_on_the_guest": 0}, "lowest_empty_orbital": {"eV": 2.66, "percent_on_the_guest": 37}}, "0": {"nearest_atoms_Å": {"O": [2.11, 2.12, 2.18, 2.22, 2.24, 2.29, 2.36]}, "guest_off_its_site_Å": 0.04, "largest_move_of_a_host_atom_Å": 0.1, "the_cell's_moment_μB": 0, "highest_filled_orbital": {"eV": -0.05, "percent_on_the_guest": 0}, "lowest_empty_orbital": {"eV": 2.93, "percent_on_the_guest": 36}}, "-2": {"no_atom_moved_in_this_functional": true, "nearest_atoms_Å": {"O": [2.27, 2.28, 2.39, 2.42, 2.48, 2.5, 2.53]}, "guest_off_its_site_Å": 0.1, "largest_move_of_a_host_atom_Å": 0.32, "the_cell's_moment_μB": 0, "highest_filled_orbital": {"eV": 1.73, "percent_on_the_guest": 34}, "lowest_empty_orbital": {"eV": 4.35, "percent_on_the_guest": 0}}}}, "HSE06": {"moments_and_shares": "Hirshfeld's and Voronoi's, in our DFT code", "nearest_atoms_of_the_replaced_atom_Å": {"O": [2.06, 2.06, 2.15, 2.15, 2.17, 2.26, 2.27]}, "by_charge": {"+2": {"is_settled": false, "nearest_atoms_Å": {"O": [2.08, 2.09, 2.18, 2.18, 2.19, 2.22, 2.47]}, "guest_off_its_site_Å": 0.22, "largest_move_of_a_host_atom_Å": 1.09, "the_cell's_moment_μB": 0, "highest_filled_orbital": {"eV": -0.02, "percent_on_the_guest": 0}, "lowest_empty_orbital": {"eV": 3.86, "percent_on_the_guest": 31}}, "0": {"nearest_atoms_Å": {"O": [2.11, 2.12, 2.17, 2.21, 2.21, 2.29, 2.36]}, "guest_off_its_site_Å": 0.04, "largest_move_of_a_host_atom_Å": 0.09, "the_cell's_moment_μB": 0, "highest_filled_orbital": {"eV": -0.04, "percent_on_the_guest": 0}, "lowest_empty_orbital": {"eV": 4.09, "percent_on_the_guest": 29}}, "-2": {"nearest_atoms_Å": {"O": [2.26, 2.28, 2.41, 2.42, 2.51, 2.53, 2.55]}, "guest_off_its_site_Å": 0.11, "largest_move_of_a_host_atom_Å": 0.33, "the_cell's_moment_μB": 0, "highest_filled_orbital": {"eV": 1.9, "percent_on_the_guest": 30}, "lowest_empty_orbital": {"eV": 5.47, "percent_on_the_guest": 0}}}}, "DD-RSH-CAM": {"moments_and_shares": "Hirshfeld's and Voronoi's, in our DFT code", "nearest_atoms_of_the_replaced_atom_Å": {"O": [2.05, 2.07, 2.14, 2.14, 2.16, 2.27, 2.29]}, "by_charge": {"+2": {"is_settled": false, "nearest_atoms_Å": {"O": [2.08, 2.09, 2.16, 2.17, 2.19, 2.22, 2.48]}, "guest_off_its_site_Å": 0.23, "largest_move_of_a_host_atom_Å": 1.08, "the_cell's_moment_μB": 0, "highest_filled_orbital": {"eV": -0.02, "percent_on_the_guest": 0}, "lowest_empty_orbital": {"eV": 4.97, "percent_on_the_guest": 31}}, "0": {"nearest_atoms_Å": {"O": [2.1, 2.11, 2.16, 2.19, 2.19, 2.31, 2.36]}, "guest_off_its_site_Å": 0.04, "largest_move_of_a_host_atom_Å": 0.08, "the_cell's_moment_μB": 0, "highest_filled_orbital": {"eV": -0.04, "percent_on_the_guest": 0}, "lowest_empty_orbital": {"eV": 5.2, "percent_on_the_guest": 30}}, "-2": {"nearest_atoms_Å": {"O": [2.25, 2.27, 2.4, 2.44, 2.53, 2.54, 2.56]}, "guest_off_its_site_Å": 0.13, "largest_move_of_a_host_atom_Å": 0.34, "the_cell's_moment_μB": 0, "highest_filled_orbital": {"eV": 2.21, "percent_on_the_guest": 33}, "lowest_empty_orbital": {"eV": 6.52, "percent_on_the_guest": 0}}}}}, "structure": {"host": {"relaxed_in": "r²SCAN", "relaxed_by": "our DFT code", "cell": {"a": 5.153, "b": 5.225, "c": 5.33, "beta": 99.41}, "sites": [["Zr", "4e", 0.2239, 0.0421, 0.2903], ["O", "4e", 0.0504, 0.7427, 0.5221], ["O", "4e", 0.4311, 0.167, 0.6554]], "starting_structure": "a measured one from the Crystallography Open Database"}, "defect_in_r²SCAN": {"supercell_vectors_Å": [[6.014, -5.225, -5.27], [6.014, 5.225, -5.27], [3.43, 0.0, 10.51]], "the_16_nearest_atoms_from_the_guest_by_charge_Å": {"+2, not settled": [["O", 1.88, -0.85, 0.34], ["O", -0.65, -1.39, -1.43], ["O", -1.04, -1.43, 1.3], ["O", 1.17, 1.82, 0.39], ["O", -1.46, 1.24, 1.1], ["O", -0.92, 1.24, -1.61], ["O", 1.17, 1.24, 1.79], ["Zr", -2.2, -2.5, -0.35], ["Zr", -1.74, -0.28, -3.04], ["Zr", 2.69, -0.29, 2.27], ["Zr", -2.65, -0.31, 2.32], ["Zr", -2.14, 2.81, -0.35], ["O", -3.38, -1.0, 0.44], ["Zr", -0.41, 2.44, 2.67], ["O", 1.34, -1.65, 2.98], ["Zr", 0.44, 2.43, -2.72]], "0": [["O", 1.81, -1.05, 0.28], ["O", 1.15, 1.62, -0.74], ["O", -0.71, -1.46, -1.45], ["O", 0.76, 0.69, 1.97], ["O", -1.63, 1.17, 1.0], ["O", -1.14, -1.57, 1.22], ["O", -1.2, 1.11, -1.7], ["Zr", 2.5, -0.41, 2.22], ["Zr", -0.45, 2.22, 2.63], ["Zr", -2.28, -2.59, -0.43], ["Zr", 0.4, 2.22, -2.65], ["Zr", -2.7, -0.41, 2.2], ["Zr", -2.26, 2.65, -0.43], ["Zr", -1.84, -0.4, -3.08], ["O", -3.45, -1.06, 0.28], ["O", 1.29, -1.94, 2.9]], "-2": [["O", 2.01, -0.99, 0.35], ["O", 1.15, 1.83, -0.73], ["O", -0.84, -1.57, -1.59], ["O", 0.77, 0.74, 2.17], ["O", -1.3, -1.65, 1.31], ["O", -1.79, 1.32, 1.15], ["O", -1.31, 1.24, -1.78], ["Zr", 2.47, -0.36, 2.25], ["Zr", -2.3, -2.55, -0.42], ["Zr", 0.4, 2.27, -2.61], ["Zr", -2.24, 2.67, -0.39], ["Zr", -0.48, 2.24, 2.66], ["Zr", -2.7, -0.35, 2.22], ["Zr", -1.85, -0.35, -3.05], ["O", -3.46, -0.97, 0.26], ["O", 2.13, -1.9, -2.34]]}}}, "notes": {"on all the methods": ["Charges from +2 to −2 were calculated, in a supercell of 72 atoms whose images lie 9.6 Å apart. There, at one mean-value k-point, away from Γ, VASP relaxed 72 defect structures with PBEsol, and then, with r²SCAN, the best at each charge that the defect held. A relaxation stops, often at its first step in the second functional, once it is predicted to gain under 4 meV more in the first or 8 meV in the second (16 after its first step), and that gain is counted. One that runs out of steps may have up to 50 meV left. The size correction (after Kumagai and Oba) uses a static permittivity of 17 to 23 by axis. Of the structures in PBEsol, 24 began from random distortions, at charges of +2, 0, −1 and −2, and twelve of these came to no usable end. Where PBEsol left other forms near the best there, the lowest few were relaxed in r²SCAN too. That stage found no clearly lower state that is counted.", "Spin–orbit coupling is left out, and could move a level in the 6p shell of Pb by half an eV or more, though hardly one in its 6s shell.", "An electron that might trap itself beside it wasn't sought.", "This Pb has no valence electron left to give once the defect's charge is 0, so at +2 the further holes are on the host's atoms.", "Only the nearest neighbours are listed, so longer bonds may be left out.", "Every value leaves out spin–orbit coupling, which in r²SCAN hardly changes the host's gap.", "The host was relaxed with its symmetry kept. On a coarser k-mesh that both codes took, VASP's gap with the supercell's PAW files differs from our DFT code's in HSE06 by +0.003 eV (+0.1%), and in DD-RSH-CAM by +0.014 eV (+0.2%).", "DD-RSH-CAM's share of exact exchange comes from the electronic permittivity in r²SCAN, and wasn't made self-consistent. Fitted to the screening in the random-phase approximation on r²SCAN's bands, its inverse range is 1.47 Å⁻¹.", "The search can still miss a lower structure. In 91 settled defects of a random sample, twelve further random starting structures at each charge that they held lowered the least energy at some Fermi level by over 0.1 eV in 11, in r²SCAN's first supercell. The median of those falls was 0.4 eV (17% of the gap), and the largest 1.9 eV. Counting unstable charges too, 27 of 424 states fell by over 0.1 eV. This record's values include no such further random structures.", "To scale any error here, 0.1 eV is 1.9% of this crystal's gap in HSE06. The tests and other runs of ours that the methods' notes cite mostly used earlier builds of the programs."], "on r²SCAN": ["Aligned by the mean electrostatic potential, HSE06's valence-band top lies 0.70 eV below r²SCAN's, and its conduction-band bottom 0.36 eV above r²SCAN's, whose gap is 4.15 eV with the supercell's settings. Unless it is said below, a deep level stays put while those edges move, so its depth changes by that edge's shift.", "With r²SCAN, VASP also relaxed the states that are stable or nearly so in a larger supercell, of 144 atoms whose images lie 12.5 Å apart, and corrected them likewise. That changed their energies by +0.13 eV at +2, +0.06 eV at +1, +0.01 eV at +1 with the hole trapped, +0.02 eV at +1 with the hole trapped in another way, −0.01 eV at 0, −0.04 eV at −1 and −0.09 eV at −2. The results include those changes, while the structures and the relaxation that follows a capture are the first cell's. Any other charge takes the change of the nearest one that was repeated without a trapped carrier. Counting from the valence-band top, the first cell alone gave (+2/0) at 0.51 eV; (0/−2) at 3.08 eV. Not all of that is settled.", "The level (0/−2) takes more than one electron at once (negative U), and there the charge −1 lies 0.12 eV higher.", "At a charge of 0, it has 7 O at 2.11 to 2.36 Å, where Zr had 7 O at 2.05 to 2.27 Å. At a charge of +2, it has 7 O at 2.09 to 2.47 Å, where Zr had 7 O at 2.05 to 2.27 Å, and one O atom has moved 1.1 Å off its site, and two O have formed a bond of 1.51 Å. At a charge of −2, it has 7 O at 2.27 to 2.53 Å, where Zr had 7 O at 2.05 to 2.27 Å.", "At a charge of −2 the defect can capture a hole from the valence-band top, which frees 2.91 eV. The atoms then move, by 1.4 amu^½ Å in mass-weighted distance, and give 0.78 eV to phonons, so the emission peaks at 2.13 eV. Of that relaxation, 0.28 eV is the correction for the cell's size, mostly for the ions' polarisation beyond it. The motion and its forces are only those within the cell. By the forces that set off that motion, the phonons' mean energy is 65 meV, and so the Huang–Rhys factor is 12. That makes the band 0.53 eV wide at half its height in the cold, and 0.58 eV at 300 K. The two states' parabolas cross 1.5 eV up, which is the classical barrier to capture without light. Any error in HSE06's gap passes into these energies. This capture is at the level (−1/−2), 2.91 eV above the valence-band top and 2.29 eV below the conduction-band bottom. That isn't among the levels above, since the state at a charge of −1 misses being stable by 0.12 eV where it comes nearest. In that state, with one unpaired electron and 34% of the atoms' spin on one Pb, it has 7 O at 2.17 to 2.46 Å, where Zr had 7 O at 2.05 to 2.27 Å. Stiff modes rule the phonons' mean energy, so the Huang–Rhys factor is a lower bound. The hole is taken from its band's edge, though by this method it first traps itself in this crystal, by 0.38 eV, which would lower the zero-phonon line by as much. In our tests of an earlier version of this method in GaN, emission peaks were 0.15 to 0.9 eV too low, or 4 to 26% of its gap.", "At a charge of +2, but for the move of the valence-band top to HSE06's, holes are bound hardly more deeply than in the perfect crystal, if at all, and may lie on the host. So that charge isn't counted. Whether a charge more positive than 0 is stable isn't known, since that turns on an energy that this method can't give.", "These numbers aren't settled, and are only for information. With the Fermi level at the valence-band top, the formation energy came out at 0.26 eV at a charge of +2 and 0.74 eV at +1. Counted from the valence-band top, the runs put the level (+2/0) at 0.44 eV.", "O₂ is taken as no richer than at 1000 K and 1 bar, and all else is at 0 K. With the Fermi level less than 1.61 eV below the conduction-band bottom its energy is below zero, so it would form until it had pushed the Fermi level back.", "HSE06 often makes so wide a gap too narrow, by a few tenths of an eV or, in the widest, by over 2 eV, so levels may lie further from one edge or both than is given, and one just inside the true gap may be missed. The edges' error also passes into the formation energies of charged states, and of those with a shallow or localised carrier.", "The chemical potentials rest on energies at 0 K in r²SCAN, by our DFT code, of the elements, the host and any competing phases, each relaxed within its symmetry and searched for lower magnetic states in small cells. Those phases were picked from lists of known and predicted crystals by earlier calculations and learned potentials' estimates, so one may have been missed. Unmeasured cells that seem to be only the host with a little of the guest weren't counted.", "Between the charges +2 and 0 this Pb's Bader charge changes by only 0.01 e, so the carriers that make that difference probably lie mostly on the host's atoms."], "on HSE06": ["Our DFT code then relaxed the perfect cell and six of the defect's structures in HSE06, on the same lattice. The perfect cell's atoms moved by up to 0.01 Å, which gained 0.04 eV, and the defect's structures were given the same moves beforehand. The valence-band top and the gap of 5.29 eV are HSE06's by our DFT code for the crystal's own cell, whose atoms were relaxed likewise, but on a k-mesh and with its symmetry kept. That widened the gap by 0.08 eV.", "The study in r²SCAN has these doubts. At a charge of +2, but for the move of the valence-band top to HSE06's, holes are bound hardly more deeply than in the perfect crystal, if at all, and may lie on the host. So that charge isn't counted. Whether a charge more positive than 0 is stable isn't known, since that turns on an energy that this method can't give. The hybrid started only from its structures, so a level beside a charge of +2 isn't settled here either.", "At a charge of +2, some of the holes are in a bond between the host's own O atoms. In HSE06 the lowest such bond that we found in the perfect crystal, calculated likewise, has its own level (+2/0) 0.67 eV above the valence-band top. The defect's state in HSE06 lies 0.18 eV higher than it would with such holes in such bonds far away, so they are taken as the host's, and that method counts no charge from +2 up. Whether a charge more positive than 0 is stable isn't known.", "At each structure's end our DFT code searched for a lower electronic state, with the net spin free. The atoms were held in that search, so it can miss a state that is lower only once they have moved. For the states that count it found none more than 0.03 eV lower.", "With r²SCAN, VASP also relaxed the states that are stable or nearly so in a larger supercell, of 144 atoms whose images lie 12.5 Å apart, and corrected them likewise. That changed their energies by +0.13 eV at +2, +0.01 eV at +1, −0.01 eV at 0, −0.04 eV at −1 and −0.09 eV at −2. HSE06 wasn't run in that cell, and its energies at those charges are given the same changes. Any other charge takes the change of the nearest one that was repeated without a trapped carrier. Where its own hole is spread and not trapped, that state takes the change of the one without it.", "As the Fermi level rises through the gap, the defect's charge seems to go from +2 to 0, then −2. (+2/0) isn't settled, and came out 0.58 eV above the valence-band top and 4.71 eV below the conduction-band bottom. It takes more than one electron at once (negative U), and there the charge +1 lies 0.32 eV higher. (0/−2) lies 3.04 eV above the valence-band top and 2.25 eV below the conduction-band bottom. It takes more than one electron at once (negative U), and there the charge −1 lies 0.19 eV higher.", "Counting from the valence-band top, the study from r²SCAN's energies, in HSE06's gap of 5.21 eV on r²SCAN's structure, has (+2/0) at 0.44 eV; (0/−2) at 3.03 eV. Not all of that study's levels are settled.", "At a charge of 0, it has 7 O at 2.11 to 2.36 Å, where Zr had 7 O at 2.05 to 2.27 Å. At a charge of +2, it has 7 O at 2.08 to 2.47 Å, where Zr had 7 O at 2.05 to 2.27 Å, and one O atom has moved 1.1 Å off its site, and two O have formed a bond of 1.46 Å. At a charge of −2, it has 7 O at 2.26 to 2.55 Å, where Zr had 7 O at 2.05 to 2.27 Å.", "The defect's own relaxation in HSE06 gained 0.06 eV at +2, 0.04 eV at +1, 0.01 eV at 0, 0.01 eV at −1 and 0.01 eV at −2.", "The following capture's numbers are only for information, and aren't settled, since one of its two states isn't counted as stable. At a charge of −2 the defect can capture a hole from the valence-band top, which frees 2.85 eV. The atoms then move, by 1.6 amu^½ Å in mass-weighted distance, and give 0.97 eV to phonons, so the emission peaks at 1.88 eV. Of that relaxation, 0.28 eV is the correction for the cell's size, mostly for the ions' polarisation beyond it. The motion and its forces are only those within the cell. By the forces that set off that motion, the phonons' mean energy is 66 meV, and so the Huang–Rhys factor is 15. That makes the band 0.60 eV wide at half its height in the cold, and 0.64 eV at 300 K. The two states' parabolas cross 0.91 eV up, which is the classical barrier to capture without light. Any error in HSE06's gap passes into these energies. This capture is at the level (−1/−2), 2.85 eV above the valence-band top and 2.44 eV below the conduction-band bottom. That isn't among the levels above, since the state at a charge of −1 misses being stable by 0.19 eV where it comes nearest. In that state, with one unpaired electron and 32% of the atoms' spin on one Pb, it has 7 O at 2.18 to 2.47 Å, where Zr had 7 O at 2.05 to 2.27 Å.", "HSE06 often makes so wide a gap too narrow, by a few tenths of an eV or, in the widest, by over 2 eV, so levels may lie further from one edge or both than is given, and one just inside the true gap may be missed."], "on DD-RSH-CAM": ["Our DFT code then relaxed the perfect cell and six of the defect's structures in DD-RSH-CAM, on the same lattice. The perfect cell's atoms moved by up to 0.06 Å, which gained 0.17 eV, and the defect's structures were given the same moves beforehand. The valence-band top and the gap of 6.33 eV are DD-RSH-CAM's by our DFT code for the crystal's own cell, whose atoms were relaxed likewise, but on a k-mesh and with its symmetry kept. That widened the gap by 0.17 eV. DD-RSH-CAM's share of exact exchange falls from 100% at short range to 21% at long range, which is the inverse of the crystal's electronic permittivity, and is half way between at 0.3 Å. Where a band edge is made of d levels whose shell isn't full, DD-RSH-CAM's gap can be far too wide: by 1 to 3 eV in the monoxides from MnO to NiO (Liu et al., 2020, J. Phys.: Condens. Matter 32, 015502). In our tests it is 0.7 eV too wide in TiO₂, whose shell is empty, and in LiCoO₂, whose cobalt has no moment, it is 6.5 eV where HSE06 gives 4.2.", "The study in r²SCAN has these doubts. At a charge of +2, but for the move of the valence-band top to HSE06's, holes are bound hardly more deeply than in the perfect crystal, if at all, and may lie on the host. So that charge isn't counted. Whether a charge more positive than 0 is stable isn't known, since that turns on an energy that this method can't give. The hybrid started only from its structures, so a level beside a charge of +2 isn't settled here either.", "At a charge of +2, some of the holes are in a bond between the host's own O atoms. In DD-RSH-CAM the lowest such bond that we found in the perfect crystal, calculated likewise, has its own level (+2/0) 1.36 eV above the valence-band top. The defect's state in DD-RSH-CAM lies 0.18 eV higher than it would with such holes in such bonds far away, so they are taken as the host's, and that method counts no charge from +2 up. Whether a charge more positive than 0 is stable isn't known.", "At each structure's end our DFT code searched for a lower electronic state, with the net spin free. The atoms were held in that search, so it can miss a state that is lower only once they have moved. For the states that count it found none more than 0.03 eV lower.", "With r²SCAN, VASP also relaxed the states that are stable or nearly so in a larger supercell, of 144 atoms whose images lie 12.5 Å apart, and corrected them likewise. That changed their energies by +0.13 eV at +2, +0.01 eV at +1, −0.01 eV at 0, −0.04 eV at −1 and −0.09 eV at −2. DD-RSH-CAM wasn't run in that cell, and its energies at those charges are given the same changes. Any other charge takes the change of the nearest one that was repeated without a trapped carrier. Where its own hole is spread and not trapped, that state takes the change of the one without it.", "As the Fermi level rises through the gap, the defect's charge seems to go from +2 to 0, then −2. (+2/0) isn't settled, and came out 1.27 eV above the valence-band top and 5.06 eV below the conduction-band bottom. It takes more than one electron at once (negative U), and there the charge +1 lies 0.15 eV higher. (0/−2) lies 3.73 eV above the valence-band top and 2.60 eV below the conduction-band bottom. It takes more than one electron at once (negative U), and there the charge −1 lies 0.20 eV higher.", "Counting from the valence-band top, the study from r²SCAN's energies, in HSE06's gap of 5.2 eV, has (+2/0) at 0.44 eV; (0/−2) at 3.03 eV. That puts (+2/0) 4.77 eV and (0/−2) 2.17 eV below HSE06's conduction-band bottom. Not all of that study's levels are settled.", "At a charge of 0, it has 7 O at 2.10 to 2.36 Å, where Zr had 7 O at 2.05 to 2.30 Å. At a charge of +2, it has 7 O at 2.08 to 2.48 Å, where Zr had 7 O at 2.05 to 2.30 Å, and one O atom has moved 1.1 Å off its site, and two O have formed a bond of 1.45 Å. At a charge of −2, it has 7 O at 2.25 to 2.56 Å, where Zr had 7 O at 2.05 to 2.30 Å.", "The defect's own relaxation in DD-RSH-CAM gained 0.09 eV at +2, 0.10 eV at +1, 0.02 eV at 0, 0.01 eV at −1 and 0.04 eV at −2.", "The following capture's numbers are only for information, and aren't settled, since one of its two states isn't counted as stable. At a charge of −2 the defect can capture a hole from the valence-band top, which frees 3.53 eV. The atoms then move, by 1.7 amu^½ Å in mass-weighted distance, and give 1.02 eV to phonons, so the emission peaks at 2.51 eV. Of that relaxation, 0.30 eV is the correction for the cell's size, mostly for the ions' polarisation beyond it. The motion and its forces are only those within the cell. By the forces that set off that motion, the phonons' mean energy is 65 meV, and so the Huang–Rhys factor is 16. That makes the band 0.61 eV wide at half its height in the cold, and 0.66 eV at 300 K. The two states' parabolas cross 1.5 eV up, which is the classical barrier to capture without light. Any error in DD-RSH-CAM's gap passes into these energies. This capture is at the level (−1/−2), 3.53 eV above the valence-band top and 2.79 eV below the conduction-band bottom. That isn't among the levels above, since the state at a charge of −1 misses being stable by 0.20 eV where it comes nearest. In that state, with one unpaired electron and 33% of the atoms' spin on one Pb, it has 7 O at 2.17 to 2.47 Å, where Zr had 7 O at 2.05 to 2.30 Å."]}, "run_times": ["HSE06 single point, with a search for lower states, in our DFT code (72 atoms): 295 s on 8 vCPUs (AMD EPYC).", "HSE06 relaxation, with a search for lower states, in our DFT code (72 atoms): 188 s on 8 vCPUs (AMD EPYC).", "HSE06 band edges of the host in our DFT code (12 atoms): 12 s on 16 vCPUs (AMD EPYC).", "HSE06 relaxation of the host's own cell in our DFT code (12 atoms): 41 s on 8 vCPUs (AMD EPYC).", "HSE06 band edges of the host in our DFT code (12 atoms): 31 s on 8 vCPUs (Intel Xeon).", "HSE06 relaxation, with a search for lower states, in our DFT code, 6 runs (72 atoms): 15 to 24 s each on one H200.", "DD-RSH-CAM single point, with a search for lower states, in our DFT code (72 atoms): 439 s on 8 vCPUs (AMD EPYC).", "DD-RSH-CAM relaxation, with a search for lower states, in our DFT code (72 atoms): 479 s on 8 vCPUs (AMD EPYC).", "DD-RSH-CAM band edges of the host in our DFT code (12 atoms): 20 s on 16 vCPUs (AMD EPYC).", "DD-RSH-CAM relaxation of the host's own cell in our DFT code (12 atoms): 230 s on 8 vCPUs (Intel Xeon).", "DD-RSH-CAM band edges of the host in our DFT code (12 atoms): 51 s on 8 vCPUs (AMD EPYC).", "DD-RSH-CAM relaxation, with a search for lower states, in our DFT code, 6 runs (72 atoms): 27 to 37 s each on one H200.", "HSE06 single point, with a search for lower states, in our DFT code (72 atoms): 18 s on one H200.", "DD-RSH-CAM single point, with a search for lower states, in our DFT code (72 atoms): 29 s on one H200.", "HSE06 single point of a reference in our DFT code, 2 runs (1 to 2 atoms): 18 to 41 s each on 8 vCPUs (AMD EPYC).", "r²SCAN single point, with a search for lower states, in our DFT code, 4 runs (72 atoms): 36 to 47 s each on 8 vCPUs (AMD EPYC).", "r²SCAN single point of a reference in our DFT code, 2 runs (1 to 2 atoms): 4 to 8 s each on 8 vCPUs (AMD EPYC).", "G₀W₀ of the host in our DFT code (12 atoms): 22 s on 16 vCPUs (AMD EPYC).", "G₀W₀ of a doped supercell in our DFT code, 2 runs (72 atoms): 50 to 153 s each on 16 vCPUs (AMD EPYC)."]}